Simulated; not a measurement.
{"formula": "NbNi", "space_group": "R-3m", "property": "electric field gradients and quadrupole couplings", "method": {"name": "r²SCAN", "program": "our DFT code", "known_error": "In our tests on 74 crystals, none a known magnet or with a U, 83 quadrupole couplings lay typically 10% from the measured ones, but small ones can be far off, and in four salts with nearly degenerate d orbitals Fe's Mössbauer splittings were mostly 1.6 to 3 times too large."}, "notes": ["The gradients are for atoms at rest. Vzz is the tensor's principal value of largest size. A coupling is the size of eQVzz/h, for the isotope's tabulated quadrupole moment Q (Stone, IAEA, INDC(NDS)-0833, 2021). A site's number counts its element's sites in the structure's order.", "The gradients are those of the magnetic state, whose order, uneven filling of the orbitals or slight distortion can give a site a gradient or an asymmetry that the structure's symmetry forbids. Where it makes a site's atoms differ, the largest is given. An NQR line leaves out the hyperfine field of that order, which would split it.", "The remaining notes are on the crystal's structure and ground state.", "r²SCAN can give a metal moments that are too large, or that the real one lacks, and can choose the wrong order."], "caution": "Some of these results are doubtful; see the notes after them.", "structure": {"cell": {"a": 4.876, "c": 53.11}, "sites": [["Nb", "3a", 0, 0, 0], ["Nb", "6c", 0, 0, 0.0842], ["Nb", "6c", 0, 0, 0.1725], ["Nb", "6c", 0, 0, 0.2246], ["Nb", "6c", 0, 0, 0.2737], ["Nb", "6c", 0, 0, 0.327], ["Nb", "6c", 0, 0, 0.4182], ["Ni", "3b", 0, 0, 0.5], ["Ni", "18h", 0.1641, 0.8359, 0.6269], ["Ni", "18h", 0.1669, 0.8331, 0.1293]], "relaxed_in": "r²SCAN", "starting_structure": "a calculated one from the Materials Project"}, "values": {"sites": {"Nb1": {"Vzz_1e21_V_per_m2": -5.66, "asymmetry": 0.0, "Vzz_axis": "along c", "isotope": "93Nb", "quadrupole_coupling_size_MHz": 43.8, "highest_NQR_line_MHz": 7.3}, "Nb2": {"Vzz_1e21_V_per_m2": -8.36, "asymmetry": 0.0, "Vzz_axis": "along c", "isotope": "93Nb", "quadrupole_coupling_size_MHz": 64.7, "highest_NQR_line_MHz": 10.8}, "Nb3": {"Vzz_1e21_V_per_m2": 1.45, "asymmetry": 0.0, "Vzz_axis": "along c (towards a neighbouring Nb)", "isotope": "93Nb", "quadrupole_coupling_size_MHz": 11.2, "highest_NQR_line_MHz": 1.87}, "Nb4": {"Vzz_1e21_V_per_m2": 6.68, "asymmetry": 0.0, "Vzz_axis": "along c (towards a neighbouring Nb)", "isotope": "93Nb", "quadrupole_coupling_size_MHz": 51.7, "highest_NQR_line_MHz": 8.62}, "Nb5": {"Vzz_1e21_V_per_m2": 6.21, "asymmetry": 0.0, "Vzz_axis": "along c (towards a neighbouring Nb)", "isotope": "93Nb", "quadrupole_coupling_size_MHz": 48.1, "highest_NQR_line_MHz": 8.01}, "Nb6": {"Vzz_1e21_V_per_m2": -1.32, "asymmetry": 0.0, "Vzz_axis": "along c (towards a neighbouring Nb)", "isotope": "93Nb", "quadrupole_coupling_size_MHz": 10.2, "highest_NQR_line_MHz": 1.7}, "Nb7": {"Vzz_1e21_V_per_m2": -8.59, "asymmetry": 0.0, "Vzz_axis": "along c", "isotope": "93Nb", "quadrupole_coupling_size_MHz": 66.4, "highest_NQR_line_MHz": 11.1}, "Ni1": {"Vzz_1e21_V_per_m2": -0.03}, "Ni2": {"Vzz_1e21_V_per_m2": 1.19, "asymmetry": 0.71, "isotope": "61Ni", "quadrupole_coupling_size_MHz": 4.68, "highest_NQR_line_MHz": 2.53}, "Ni3": {"Vzz_1e21_V_per_m2": -1.2, "asymmetry": 0.26, "isotope": "61Ni", "quadrupole_coupling_size_MHz": 4.69, "highest_NQR_line_MHz": 2.37}}}, "ground_state": {"method": "r²SCAN", "program": "our DFT code", "energy_above_hull_meV_per_atom": 11, "magnetic_order": "ferromagnetic", "kind_of_order_is_decided_in_this_method": false}, "notes_on_the_results": {"notes": ["By Löwdin's projections, Nb2's d orbitals hold 4.41 electrons, and dxy + dx²−y² − (dxz + dyz)/2 − dz² is +0.01, with z along the axis of Vzz; Nb4's d orbitals hold 4.42 electrons, and dxy + dx²−y² − (dxz + dyz)/2 − dz² is −0.29, with z along the axis of Vzz; Nb7's d orbitals hold 4.37 electrons, and dxy + dx²−y² − (dxz + dyz)/2 − dz² is +0.09, with z along the axis of Vzz. These counts move charge from anions to cations, so they compare only between sites with like neighbours, and to about 0.03 electron. A positive imbalance makes Vzz more positive, but uneven p orbitals, which aren't counted, often outweigh it.", "The gradient at Ni1, Ni2 and Ni3 is less sure than the known error says. In our repeats of gradients over 0.3 × 10²¹ V/m² that passed our other checks, our DFT code's and VASP's sizes differed by over a quarter at 17 of 48 sites of Ni and 12 of 44 of Ir, against 4% of all others.", "At Ni1, Ni2 and Ni3, a coarser mesh of k-points may change the gradient by up to a quarter, or by 0.04 × 10²¹ V/m² where it is small.", "At Ni1 the asymmetry comes out as 0.00, and 61Ni's coupling and highest NQR line as 0.127 and 0.064 MHz. Only Vzz is given as a value, and it shows only that the gradient is near zero, since in a metal so small a one may be mostly the k-mesh's noise.", "The remaining notes are on the crystal's structure and ground state.", "The magnetic order is undecided, since the lowest states are too close to rank with confidence."]}, "run_times": {"this_property": ["Our DFT code, r²SCAN single point with electric field gradients, 2 runs (26 atoms, spin-polarised): 3.6 min (169 k-points) and 3.6 min (289 k-points) on 16 vCPUs (Intel Xeon).", "Our DFT code, r²SCAN single point (26 atoms, 338 k-points, spin-polarised): 5.1 min on 16 vCPUs (Intel Xeon).", "Together these used 3.3 vCPU-hours."]}}